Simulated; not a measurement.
{"formula": "Fe3GaGe2", "space_group": "P6/mmm", "property": "surface energy and work function", "of": {"face": "(0 0 0 1)", "terminations": ["2 Ge, with Fe3Ga at 2.03 Å beneath it as cut", "Fe3Ga, with 2 Ge at 2.03 Å beneath it as cut"]}, "method": {"name": "r²SCAN on a slab", "program": "dft", "known_error": "In our r²SCAN tests on four faces of Fe and Ni, work functions were 0.25 to 1.0 eV too low, and Fe's mean surface energy matched measurement; other magnets' are untested."}, "notes": ["The slab was started in the crystal's magnetic order, and no other was tried at the face.", "The surface stress is rough: in our test on one face of a metal, it went from 0.8 to 1.9 N/m with the mesh and the thickness.", "The moments are sizes, for each element's outermost atoms, however deep those lie. Each is within a sphere whose radius is about 0.4 of its atom's shortest bond, so a change in that bond at the face changes the value by that alone.", "The cut breaks 27.9 Fe–Ge (2.48 Å) bonds per nm², for the two new faces together.", "The slab's two sides differ, so its energy and stress are their means, and any pair of numbers is in the order of the terminations.", "The slab is bare and stoichiometric. A learned potential (PET-OMat) chose its cut and starting positions, from which r²SCAN relaxed it, with its middle held. A reconstruction may have been missed, and no other thickness was tried.", "The remaining notes are on the crystal's structure and ground state.", "r²SCAN puts the magnetic metals Cr, Fe and Co too low in energy beside many of their compounds, so one that has been made can seem unstable, most of all where that element is among its competing phases.", "r²SCAN can give a metal moments that are too large, or that the real one lacks, and can choose the wrong order."], "values": {"mean_surface_energy_J_per_m2": 1.55, "work_function_eV": [5.03, 5.15], "mean_tensile_surface_stress_averaged_over_directions_N_per_m": 1.2, "outer_atoms_move_out_from_slab_middle_A": [{"Ge": 0.07}, {"Fe": -0.02, "Ga": 0.37}], "moment_within_spheres_of_topmost_atoms_μB": [{"Fe": 2.32}, {"Fe": 2.65}], "their_moment_within_spheres_in_the_crystal_μB": [{"Fe": 2.24}, {"Fe": 2.24}]}, "structure": {"cell": {"a": 4.986, "c": 4.05}, "sites": [["Fe", "3f", 0.5, 0, 0], ["Ga", "1a", 0, 0, 0], ["Ge", "2d", "1/3", "2/3", 0.5]], "relaxed_in": "r²SCAN", "starting_structure": "a calculated one, made by putting other elements into a structure from the Materials Project or the Crystallography Open Database and relaxing it with the learned potential PET-OMat", "slab": {"atoms": 24, "thickness_A": 16.2, "surface_cell": {"a": 4.99, "b": 4.99, "gamma": 120.0}}}, "ground_state": {"method": "r²SCAN", "program": "dft", "energy_above_hull_meV_per_atom": 1, "magnetic_order": "antiferromagnetic"}, "notes_on_the_results": {"notes": ["Another cut of this face gives 1.6 J/m²."]}, "run_times": {"this_property": ["The learned potential PET-OMat, first guess at the structure, which DFT may not use (12 atoms): 10 s on 4 vCPUs (AMD EPYC).", "The learned potential PET-OMat, screening and relaxations of candidate slabs, 3 runs (at most 96 atoms): from 42 s (1 face) to 2.3 min (12 faces) on 16 vCPUs, summing to 4.5 min.", "r²SCAN relaxation in a fixed cell (24 atoms, 64 k-points, spin-polarised, cell with vacuum, 4 steps): 5 s on one H100 GPU.", "r²SCAN relaxation in a fixed cell, 2 runs (40 k-points, spin-polarised, cell with vacuum): 88 s (36 atoms, 5 steps) and 2.3 min (48 atoms, 4 steps) on 16 vCPUs (AMD EPYC).", "r²SCAN single point, 3 runs (spin-polarised): from 19 s (12 atoms, 1,089 k-points) to 2.8 min (12 atoms, 1,232 k-points) on 4 vCPUs, summing to 5.0 min.", "r²SCAN single point, 2 runs (77 k-points, spin-polarised, cell with vacuum): 92 s (36 atoms) and 3.0 min (48 atoms) on 16 vCPUs (AMD EPYC).", "r²SCAN single point (24 atoms, 693 k-points, spin-polarised): 4 s on one H100 GPU.", "r²SCAN relaxation in a fixed cell, 3 runs (spin-polarised, cell with vacuum): from 1.9 min (36 atoms, 40 k-points, 5 steps) to 5.3 min (48 atoms, 32 k-points, 4 steps) on 16 vCPUs (Intel Xeon), summing to 11 min.", "r²SCAN single point, 4 runs (spin-polarised): from 27 s (12 atoms, 1,210 k-points) to 3.2 min (36 atoms, 77 k-points, cell with vacuum) on 16 vCPUs, summing to 10 min.", "Together these used 9.5 vCPU-hours and 9 s of an H100.", "These runs were for 6 cuts of its faces together."]}}